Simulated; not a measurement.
{"formula": "Hg2Br3F", "space_group": "C2/m", "property": "refractive index and optical absorption", "method": {"name": "r²SCAN+rVV10 by independent particles, moved to HSE06's gap, without excitons, local fields, phonons or spin–orbit coupling", "program": "dft", "known_error": "In our tests on 54 crystals with direct gaps over 1.2 eV, it missed the refractive index measured below the gap by 3% on average, while Abbe numbers were about a quarter too high, and absorption near the edge was often only half the measured."}, "notes": ["Local fields would lower the index and the absorption most for light polarised perpendicular to its chains. If p, d or f levels of Hg form a band edge, spin–orbit coupling mixes them, which can brighten a weak or forbidden transition, though not one that parity forbids, and can shrink the spread between polarisations.", "The onsets share the error of HSE06's gap. In our tests on 150 semiconductors to which it gave 1 to 4 eV, HSE06 missed the measured gap by 0.3 eV on average, and was up to about 1 eV too narrow in ionic ones.", "The remaining notes are on the crystal's structure and ground state.", "The gap of a halide in r²SCAN+rVV10 is typically 25 to 35% too narrow, by our tests."], "caution": "Some of these results are doubtful; see the notes after them.", "values": {"refractive_index_at_long_wavelengths": 1.96, "electronic_permittivity": 3.85, "refractive_index_at_589_nm": 2.03, "refractive_index_at_589_nm_by_polarisation": {"along b": 1.93, "at 47° from c": 1.94, "at 15° from a": 2.21}, "birefringence_at_long_wavelengths": 0.253, "birefringence_at_589_nm": 0.281, "abbe_number": 19, "onset_of_direct_absorption_at_1_per_μm_eV": 3.57, "onset_above_band_gap_eV": 0.32, "onset_of_direct_absorption_at_10_per_μm_eV": 4.38, "direct_absorption_at_589_nm_per_μm": 0, "efficiency_of_an_ideal_solar_cell_0.5_μm_thick_by_direct_absorption_percent": 0.9}, "structure": {"cell": {"a": 15.659, "b": 4.231, "c": 12.72, "beta": 122.65}, "sites": [["Hg", "4i", 0.2142, 0, 0.3564], ["Hg", "4i", 0.2598, 0, 0.871], ["Br", "4i", 0.1186, 0, 0.9054], ["Br", "4i", 0.1286, 0, 0.4759], ["Br", "4i", 0.4011, 0, 0.8315], ["F", "4i", 0.292, 0, 0.2617]], "relaxed_in": "r²SCAN+rVV10", "starting_structure": "a calculated one from the Alexandria database"}, "ground_state": {"method": "r²SCAN+rVV10", "program": "dft", "energy_above_hull_meV_per_atom": 31, "magnetic_order": "none"}, "notes_on_the_results": {"notes": ["Every transition is moved up by 0.79 eV, which makes the least direct gap 3.47 eV, as in HSE06. The band gap in HSE06 is 3.25 eV, and without phonons nothing is absorbed between the two.", "The transition across r²SCAN+rVV10's least direct gap, at Γ, is weak: its Kane energy 2|p|²/m is 0.68 eV, as a mean over polarisations. That is summed over the 2 transitions within about 0.03 eV of the lowest. The first transition at that point whose mean Kane energy is 1 eV or more lies 0.25 eV higher.", "Some polarisation reaches 1 per μm at 3.52 eV, and at 3.76 eV all of them do, a spread of 0.24 eV. The first polarisation lies along b and the last at 17° from c, 90° apart.", "Up to 10 eV, the mean ε₂, smoothed by 0.1 eV, has peaks of 3.9 at 5.6 eV and 5.5 at 7.4 eV.", "Spin–orbit coupling, which is left out, narrows the least direct gap by 0.09 eV, and may move the onsets by as much."]}, "run_times": {"this_property": ["HSE06 single point with band energies (12 atoms, 36 k-points, bands at 5 k-points): 25 s on 16 vCPUs (AMD EPYC).", "r²SCAN+rVV10 single point with independent-particle optics (12 atoms, 54 k-points, 131 bands, k·p interpolation between the k-points): 2.8 min on 4 vCPUs (Intel Xeon).", "r²SCAN+rVV10 single point with independent-particle optics (12 atoms, 54 k-points, 1 k-point for the optics, 27 empty bands): 87 s on 4 vCPUs (Intel Xeon).", "Together these used 23 vCPU-minutes."]}}